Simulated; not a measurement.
{"formula": "Cs3AuF2", "space_group": "Pmc2_1", "property": "band gap", "method": {"name": "HSE06, without phonons or spin–orbit coupling, but for the values that name the coupling", "program": "dft", "known_error": "In our tests on 150 semiconductors to which it gave 1 to 4 eV, HSE06 missed the measured gap by 0.3 eV on average, and was up to about 1 eV too narrow in ionic ones."}, "notes": ["The change that spin–orbit coupling makes to the gap is from HSE06 made self-consistent with it.", "In our tests on 16 gaps under 4 eV, HSE06 with the coupling was 0.2 eV narrower than measured on average, and it can be 1 eV narrower in an ionic crystal.", "Coordinates of k are in the reciprocal axes of the conventional cell."], "values": {"band_gap_eV": 2.88, "gap_type": "indirect, but nearly direct", "valence_top_at": "zone-boundary point k = (0.5, 0, 0)", "conduction_bottom_at": "zone-boundary point k = (0.5, 0.5, 0)", "least_direct_gap_eV": 2.9, "least_direct_gap_at": "zone-boundary point k = (0.5, 0, 0)", "band_gap_with_spin_orbit_eV": 2.81, "least_direct_gap_with_spin_orbit_eV": 2.83}, "structure": {"cell": {"a": 4.072, "b": 12.501, "c": 7.431}, "sites": [["Cs", "2a", 0, 0.0894, 0], ["Cs", "2a", 0, 0.3167, 0.3502], ["Cs", "2b", 0.5, 0.4038, 0.8523], ["Au", "2b", 0.5, 0.1405, 0.6127], ["F", "2a", 0, 0.4973, 0.5992], ["F", "2b", 0.5, 0.2383, 0.1133]], "relaxed_in": "r²SCAN+rVV10", "starting_structure": "a calculated one from the Alexandria database"}, "ground_state": {"method": "r²SCAN+rVV10", "program": "dft", "energy_above_hull_meV_per_atom": 56, "band_gap_eV": 2.71, "band_gap_with_spin_orbit_eV": 2.61, "magnetic_order": "none"}, "notes_on_the_results": {"notes": ["At their nearest, the two edges' k-points lie 0.25 Å⁻¹ apart."]}, "run_times": {"this_property": ["HSE06 single point with band energies, 2 runs (12 atoms): 31 s (18 k-points, bands at 1 k-point) and 34 s (30 k-points, bands at 6 k-points) on 16 vCPUs (Intel Xeon).", "HSE06+SOC single point with band energies (12 atoms, 18 k-points, bands at 1 k-point): 72 s on 32 vCPUs (Intel Xeon).", "Together these used 56 vCPU-minutes."]}}